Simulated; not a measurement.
{"formula": "CuRh2O6", "space_group": "Pmn2_1", "property": "band gap", "method": {"name": "HSE06, without phonons or spin–orbit coupling", "program": "dft", "known_error": "In our tests on 44 magnetic insulators of 3d metals, HSE06 missed the measured gap, mostly an edge of absorption, by 0.7 eV on average, and was usually too wide."}, "notes": ["Whether the gap is direct is judged in the zone of the magnetic cell, which is twice as large as the crystal's primitive cell and folds its bands.", "An atomic sphere holds only a third to three quarters of a 4d or 5d ion's spin.", "The remaining notes are on the crystal's structure and ground state.", "The crystal's structure is within 0.1 Å of space group Pnnm.", "r²SCAN binds monovalent Cu in oxides too weakly against divalent Cu and the metal, by about 0.1 eV for each Cu atom in our test against measurement. So it makes Cu₂O unstable against CuO and Cu, though the real one is stable.", "r²SCAN can choose the wrong magnetic order, or give one to a crystal that really has none."], "caution": "Some of these results are doubtful; see the notes after them.", "structure": {"cell": {"a": 9.155, "b": 4.525, "c": 4.406}, "sites": [["Cu", "2a", 0, 0.2477, 0], ["Rh", "4b", 0.1668, 0.7474, 0.4995], ["O", "2a", 0, 0.5719, 0.2874], ["O", "2a", 0, 0.9287, 0.705], ["O", "4b", 0.1669, 0.065, 0.2079], ["O", "4b", 0.1675, 0.4315, 0.7874]], "relaxed_in": "r²SCAN", "starting_structure": "a calculated one from the Open Quantum Materials Database"}, "values": {"band_gap_eV": 0.64, "gap_type": "indirect", "least_direct_gap_eV": 0.83, "sizes_of_the_largest_moments_within_atomic_spheres_μB": {"Cu": 1.07, "Rh": 0.64, "O": 0.38}}, "ground_state": {"method": "r²SCAN", "program": "dft", "energy_above_hull_meV_per_atom": 62, "band_gap_eV": 0.13, "magnetic_order": "antiferromagnetic"}, "notes_on_the_results": {"notes": ["HSE06 can hold up moments and open a false gap in a compound of a 4d or 5d metal that is really a metal, as many ruthenates and molybdates are.", "The remaining notes are on the crystal's structure and ground state.", "The crystal's relaxation began in space group P4_2/mnm with 18 atoms in the primitive cell, and didn't keep that symmetry.", "The ground state leaves out spin–orbit coupling, which is strong on Rh, and can change or remove the moments, and with them the order and any gap."]}, "run_times": {"this_property": ["HSE06 single point with band energies, 4 runs (36 atoms, 45 k-points, spin-polarised): from 3.2 min (bands at 12 k-points) to 5.2 min (bands at 17 k-points) on 32 vCPUs (Intel Xeon), summing to 19 min.", "PBEsol+U single point, 6 runs (36 atoms, 8 k-points, spin-polarised): 18 to 39 s each on 4 vCPUs (Intel Xeon), summing to 2.9 min.", "PBEsol+U search for the lowest filling of the orbitals (36 atoms, 8 k-points, spin-polarised, light settings): 35 s on 4 vCPUs (Intel Xeon).", "Together these used 10 vCPU-hours."]}}